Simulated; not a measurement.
{"formula": "SrZnF4", "space_group": "I4_1/a", "property": "lattice thermal conductivity", "of": {"temperature_K": 300}, "method": {"name": "the phonons' Boltzmann equation with three-phonon, four-phonon and isotope scattering, and wave-like tunnelling between branches, on forces from r²SCAN", "program": "The DFT code, phono3py 4.13 and FourPhonon 1.3, with our own scripts for the force constants", "known_error": "In our test of r²SCAN near 300 K on 7 crystals with such strongly damped phonons, it was typically a factor of 1.4 from the measured value, and mostly too low."}, "notes": ["The conductivity is a mean over directions, for the perfect lattice as it is at 0 K, whether or not that survives to this temperature.", "The force constants were fitted to the forces in 118 randomly displaced supercells, with Born charges found by perturbation theory with r²SCAN.", "The strongest bonds set the cubic forces' share, which says little of a loosely held atom.", "The carriers' medians are weighted by the heat that each mode carries, and that of the free path needn't be the product of the other two. These medians follow whichever modes still carry the heat, so more scattering can raise them.", "Branches are counted from the lowest at each wavevector.", "The phonons' mesh has 810 wavevectors, and a listed mode's share of the heat is that of all its equivalent wavevectors together. The modes nearest Γ also stand for the longer waves that the mesh misses, so their shares, and those of the lowest frequencies, depend on the mesh. The four-phonon rates are sampled at random, so the lifetime and share of a mode that is scattered mostly that way can be far off.", "Tunnelling between branches is in the conductivity, and is left out of the shares of the heat and of the medians.", "The grains' walls are taken to scatter every phonon. The values by axis within one grain have the bulk crystal's tunnelling.", "Wavevectors q are in the reciprocal axes of the conventional cell.", "The remaining notes are on the crystal's structure and ground state.", "The gap of a halide in r²SCAN is typically 25 to 35% too narrow, by our tests."], "caution": "Some of these results are doubtful; see the notes after them.", "values": {"conductivity_W_per_m_K": 1.9, "conductivity_by_axis_W_per_m_K": {"a": 1.9, "b": 1.9, "c": 1.7}, "isotopically_pure_conductivity_W_per_m_K": 1.9, "conductivity_in_100_nm_grains_W_per_m_K": 1.6, "conductivity_by_axis_within_one_100_nm_grain_W_per_m_K": {"a": 1.7, "b": 1.7, "c": 1.5}, "frequency_below_which_heat_is_carried_in_100_nm_grains_cm-1": {"50%": 58, "90%": 186}, "percent_of_heat_by_the_lowest_three_branches_in_100_nm_grains": 58, "lattice_thermal_diffusivity_mm2_per_s": 0.74, "isochoric_heat_capacity_MJ_per_m3_K": 2.54, "heat_carriers": {"median_free_path_nm": 6.3, "median_speed_km_per_s": 2.2, "median_lifetime_ps": 2.7, "percent_of_heat_capacity_that_carries_half_the_heat": 1.3}, "frequency_below_which_heat_is_carried_cm-1": {"50%": 47, "90%": 173}, "percent_of_heat_by_frequency_cm-1": {"0 to 25": 20, "25 to 50": 33, "50 to 75": 13, "75 to 100": 9, "100 to 125": 7, "125 to 150": 5, "150 to 175": 4, "175 to 200": 2, "200 to 225": 2, "225 to 250": 1, "over 250": 5}, "percent_of_heat_by_branch": {"1": 24, "2": 22, "3": 18, "4": 3, "5": 3, "6": 3, "7 to 36": 27}, "modes_that_carry_the_most_heat": [{"branch": 3, "at": "q = (1/9, 0, 0)", "equivalent_wavevectors": 4, "frequency_cm-1": 32, "speed_km_per_s": 4.8, "lifetime_ps": 11, "percent_of_heat": 4.2}, {"branch": 2, "at": "q = (1/9, 0, 1/5)", "equivalent_wavevectors": 8, "frequency_cm-1": 22, "speed_km_per_s": 2.5, "lifetime_ps": 24, "percent_of_heat": 3.8}, {"branch": 3, "at": "q = (1/9, 0, 1/5)", "equivalent_wavevectors": 8, "frequency_cm-1": 41, "speed_km_per_s": 4.5, "lifetime_ps": 6.6, "percent_of_heat": 3.5}, {"branch": 3, "at": "q = (0, 0, 1/5)", "equivalent_wavevectors": 2, "frequency_cm-1": 26, "speed_km_per_s": 4.5, "lifetime_ps": 26, "percent_of_heat": 3.4}, {"branch": 1, "at": "q = (1/9, 0, 0)", "equivalent_wavevectors": 4, "frequency_cm-1": 13, "speed_km_per_s": 3.3, "lifetime_ps": 17, "percent_of_heat": 3.0}, {"branch": 2, "at": "q = (1/9, 0, 0)", "equivalent_wavevectors": 4, "frequency_cm-1": 15, "speed_km_per_s": 2.3, "lifetime_ps": 26, "percent_of_heat": 2.3}, {"branch": 1, "at": "q = (1/9, 1/9, 0)", "equivalent_wavevectors": 4, "frequency_cm-1": 19, "speed_km_per_s": 3.2, "lifetime_ps": 15, "percent_of_heat": 2.2}, {"branch": 2, "at": "q = (1/9, 1/9, 1/5)", "equivalent_wavevectors": 8, "frequency_cm-1": 28, "speed_km_per_s": 2.4, "lifetime_ps": 14, "percent_of_heat": 1.9}], "heat_capacity_weighted_anharmonic_linewidth_percent_of_frequency": 5.4, "cubic_forces_at_classical_thermal_displacements_percent_of_harmonic": 26, "four_phonon_percent_of_heat_carrying_phonons_scattering": 18, "tunnelling_percent_of_conductivity": 24}, "structure": {"origin_choice": 2, "cell": {"a": 5.445, "c": 11.635}, "sites": [["Sr", "4a", 0, 0.25, 0.125], ["Zn", "4b", 0, 0.25, 0.625], ["F", "16f", 0.1638, -0.0036, 0.7103]], "relaxed_in": "r²SCAN", "starting_structure": "a measured one from the Crystallography Open Database"}, "ground_state": {"method": "r²SCAN", "program": "dft", "energy_above_hull_meV_per_atom": 17, "magnetic_order": "none"}, "notes_on_the_results": {"notes": ["The conductivity would be 18% higher without four-phonon scattering, and unchanged in the relaxation-time approximation.", "Our own correction for the longest sound waves, which phono3py's mesh samples poorly, gives 9% of the conductivity.", "Tunnelling isn't calculated again for the mean values without four-phonon scattering, with one isotope of each element and in grains, but is held at 0.46 W/(m K).", "By the fitted force constants, the lowest optical mode at Γ is 65 cm⁻¹, moving the atoms mostly along c, with 60% of its kinetic energy on Zn, 29% on F and 11% on Sr; and the lowest mode of the waves that double the cell, at q = (1/2, 0, 1/2), is 34 cm⁻¹, with 39% of its kinetic energy on F, 36% on Zn and 26% on Sr. Under 40 cm⁻¹ the fit can be off by tens of cm⁻¹, and can hide a weak instability.", "At 300 K its phonons are strongly damped. Heat then also shifts their frequencies, which is left out, and can change the value by a third or more.", "A separate calculation of its harmonic spectrum, by frozen waves, found no imaginary mode at its own wavevectors."]}, "run_times": {"this_property": ["Drawing of randomly displaced supercells: 1 s on 4 vCPUs (Intel Xeon).", "r²SCAN single point, 102 runs: from 9 s (36 atoms, 4 k-points) to 40 s (48 atoms, 2×2×2 k-mesh) on 4 vCPUs (AMD EPYC), summing to 39 min.", "r²SCAN single point, 20 runs: from 7 s (60 atoms, 6 k-points) to 14 s (60 atoms, 2×2×2 k-mesh) on 16 vCPUs (AMD EPYC), summing to 3.5 min.", "r²SCAN DFPT permittivity and Born charges with their ground state (12 atoms, 75 k-points, further k-points of its own for the field's response): 8 s on 16 vCPUs (AMD EPYC).", "phono3py and FourPhonon, phonon Boltzmann transport with three-phonon scattering and randomly sampled four-phonon processes, after a fit of force constants to given forces (12 atoms, 810 three-phonon q-points): 3.1 min on 16 vCPUs (Intel Xeon).", "Together these used 4.4 vCPU-hours."]}}